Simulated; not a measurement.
{"series": "CH3I*, on the clean faces of conductors", "what_changes": "the face", "about": "These values are gathered from the members' own records, and the series may have further members that aren't given here. A pair of members is compared in the methods that have both. The methods disagree on it if two put it in opposite orders, each by more than any stated margin, and it's otherwise too close to tell if one is within that margin. Signs are counted likewise. A percentage is null where the mean size is within the margin. Agreement between methods doesn't show that they're right.", "quantities": [{"quantity": "the energy of CH3I(g) → CH3I*, in eV", "methods_and_checks": ["Plane-wave PAW DFT. rev-vdW-DF2 made the structures and vibrations, from starts that learned potentials proposed, and r²SCAN+rVV10, optB88-vdW and RPBE are single points on those structures. optB88-vdW is close kin to rev-vdW-DF2, so their agreement shows little, and RPBE has no dispersion, so it binds large fragments too weakly. A star marks what is adsorbed. Each fragment is alone in its cell on a clean face, where a film that grows is crowded and rough. Energies are electronic, with no zero-point energy unless they say so. Against 9 binding energies of H, O and small molecules on Ru, Rh and Ir, derived from measurements, the mean absolute error was 0.33 eV (29% of the mean size) in rev-vdW-DF2, 0.49 (43%) in r²SCAN+rVV10, 0.33 (29%) in optB88-vdW and 0.29 (25%) in RPBE. In rev-vdW-DF2, all of them were too strong. RPBE's error is mostly that of NH₃ and two alkanes, which it binds too weakly or not at all. In rev-vdW-DF2, 7 differences between them of over 0.2 eV (0.61 on average) were 25% off, and 100% had the right sign. So rev-vdW-DF2 missed our pass mark (0.2 eV and 25%, with differences under 50% off and 85% right in sign). Trends between faces are barely tested. No measured case had a halogen, a precursor or a large ligand, or was on Mo or a compound."], "members": [{"member": "Al₃Sc(111)", "rev-vdW-DF2": -0.78, "r²SCAN+rVV10": -0.78, "optB88-vdW": -0.81, "RPBE": -0.23}, {"member": "Al₃Ta(110)", "rev-vdW-DF2": -0.47, "r²SCAN+rVV10": -0.49, "optB88-vdW": -0.51, "RPBE": -0.04}, {"member": "Al₃Ti(110)", "rev-vdW-DF2": -0.44, "r²SCAN+rVV10": -0.45, "optB88-vdW": -0.47, "RPBE": -0.01}, {"member": "C49-TiSi₂(021)", "rev-vdW-DF2": -0.55, "r²SCAN+rVV10": -0.54, "optB88-vdW": -0.56, "RPBE": 0.09}, {"member": "C54-TiSi₂(111)", "rev-vdW-DF2": -0.57, "r²SCAN+rVV10": -0.59, "optB88-vdW": -0.58, "RPBE": 0.08}, {"member": "C54-TiSi₂(131)", "rev-vdW-DF2": -1.09, "r²SCAN+rVV10": -1.15, "optB88-vdW": -1.13, "RPBE": -0.45}, {"member": "Co(0001)", "rev-vdW-DF2": -0.95, "r²SCAN+rVV10": -1.07, "optB88-vdW": -0.93, "RPBE": -0.16}, {"member": "CoAl(110)", "rev-vdW-DF2": -1.02, "r²SCAN+rVV10": -1.24, "optB88-vdW": -0.95, "RPBE": -0.29}, {"member": "CoSi(100)", "rev-vdW-DF2": -1.03, "r²SCAN+rVV10": -1.14, "optB88-vdW": -1.05, "RPBE": -0.37}, {"member": "CoSi₂(110)", "rev-vdW-DF2": -0.82, "r²SCAN+rVV10": -0.89, "optB88-vdW": -0.86, "RPBE": -0.23}, {"member": "CoSi₂(111)", "rev-vdW-DF2": -0.45, "r²SCAN+rVV10": -0.66, "optB88-vdW": -0.41, "RPBE": 0.22}, {"member": "CsCl-type RuSi(110)", "rev-vdW-DF2": -0.84, "r²SCAN+rVV10": -0.95, "optB88-vdW": -0.84, "RPBE": -0.15}, {"member": "Cu(111)", "rev-vdW-DF2": -0.58, "r²SCAN+rVV10": -0.76, "optB88-vdW": -0.6, "RPBE": 0.12}, {"member": "D0₂₃-ZrAl₃(110)", "rev-vdW-DF2": -0.51, "r²SCAN+rVV10": -0.52, "optB88-vdW": -0.54, "RPBE": -0.06}, {"member": "HfSi(210)", "rev-vdW-DF2": -0.99, "r²SCAN+rVV10": -1.05, "optB88-vdW": -1.03, "RPBE": -0.41}, {"member": "Ir(111)", "rev-vdW-DF2": -1.06, "r²SCAN+rVV10": -1.26, "optB88-vdW": -1.06, "RPBE": -0.27}, {"member": "IrAl(110)", "rev-vdW-DF2": -0.92, "r²SCAN+rVV10": -1.08, "optB88-vdW": -0.9, "RPBE": -0.26}, {"member": "IrSi(011)", "rev-vdW-DF2": -0.64, "r²SCAN+rVV10": -0.71, "optB88-vdW": -0.66, "RPBE": 0.02}, {"member": "MnP-type RhSi(011)", "rev-vdW-DF2": -0.68, "r²SCAN+rVV10": -0.74, "optB88-vdW": -0.71, "RPBE": -0.02}, {"member": "Mo(110)", "rev-vdW-DF2": -1.29, "r²SCAN+rVV10": -1.42, "optB88-vdW": -1.28, "RPBE": -0.58}, {"member": "Mo(111)", "rev-vdW-DF2": -1.15, "r²SCAN+rVV10": -1.33, "optB88-vdW": -1.13, "RPBE": -0.43}, {"member": "Mo(321)", "rev-vdW-DF2": -1.31, "r²SCAN+rVV10": -1.46, "optB88-vdW": -1.31, "RPBE": -0.67}, {"member": "Mo₃Si(110)", "rev-vdW-DF2": -0.77, "r²SCAN+rVV10": -0.81, "optB88-vdW": -0.79, "RPBE": -0.14}, {"member": "Mo₅Si₃(110)", "rev-vdW-DF2": -0.91, "r²SCAN+rVV10": -1.01, "optB88-vdW": -0.9, "RPBE": -0.12}, {"member": "NbSi₂(10-12)", "rev-vdW-DF2": -0.69, "r²SCAN+rVV10": -0.73, "optB88-vdW": -0.69, "RPBE": -0.07}, {"member": "Ni(111)", "rev-vdW-DF2": -0.97, "r²SCAN+rVV10": -1.04, "optB88-vdW": -0.96, "RPBE": -0.16}, {"member": "NiAl(100)", "rev-vdW-DF2": -0.74, "r²SCAN+rVV10": -0.75, "optB88-vdW": -0.77, "RPBE": -0.22}, {"member": "NiAl(110)", "rev-vdW-DF2": -0.49, "r²SCAN+rVV10": -0.58, "optB88-vdW": -0.5, "RPBE": 0.1}, {"member": "NiSi(010)", "rev-vdW-DF2": -0.67, "r²SCAN+rVV10": -0.73, "optB88-vdW": -0.68, "RPBE": -0.02}, {"member": "NiSi(111)", "rev-vdW-DF2": -0.63, "r²SCAN+rVV10": -0.7, "optB88-vdW": -0.65, "RPBE": -0.04}, {"member": "NiSi₂(111)", "rev-vdW-DF2": -0.38, "r²SCAN+rVV10": -0.4, "optB88-vdW": -0.43, "RPBE": 0.1}, {"member": "Ni₂Al₃(10-11)", "rev-vdW-DF2": -0.67, "r²SCAN+rVV10": -0.65, "optB88-vdW": -0.71, "RPBE": -0.2}, {"member": "Pt(111)", "rev-vdW-DF2": -1.06, "r²SCAN+rVV10": -1.26, "optB88-vdW": -1.07, "RPBE": -0.26}, {"member": "PtSi(011)", "rev-vdW-DF2": -0.54, "r²SCAN+rVV10": -0.66, "optB88-vdW": -0.57, "RPBE": 0.02}, {"member": "Rh(111)", "rev-vdW-DF2": -1.2, "r²SCAN+rVV10": -1.4, "optB88-vdW": -1.17, "RPBE": -0.33}, {"member": "RhAl(110)", "rev-vdW-DF2": -0.92, "r²SCAN+rVV10": -1.05, "optB88-vdW": -0.92, "RPBE": -0.28}, {"member": "Ru(0001)", "rev-vdW-DF2": -1.3, "r²SCAN+rVV10": -1.49, "optB88-vdW": -1.25, "RPBE": -0.46}, {"member": "RuAl(100)", "rev-vdW-DF2": -0.49, "r²SCAN+rVV10": -0.5, "optB88-vdW": -0.53, "RPBE": -0.03}, {"member": "ScSi(010)", "rev-vdW-DF2": -0.92, "r²SCAN+rVV10": -0.93, "optB88-vdW": -0.96, "RPBE": -0.37}, {"member": "TaSi₂(10-12)", "rev-vdW-DF2": -0.6, "r²SCAN+rVV10": -0.64, "optB88-vdW": -0.6, "RPBE": 0.01}, {"member": "TiN(100)", "rev-vdW-DF2": -0.53, "r²SCAN+rVV10": -0.63, "optB88-vdW": -0.61, "RPBE": 0.11}, {"member": "TiSi(210)", "rev-vdW-DF2": -0.93, "r²SCAN+rVV10": -0.96, "optB88-vdW": -0.96, "RPBE": -0.32}, {"member": "Ti₅Si₃(0001)", "note": "It has no spin in r²SCAN+rVV10, which would make the slab a stronger magnet. Its energy includes rev-vdW-DF2's change with spin less the clean slab's, of -0.01 eV. It had the program's warning on its electronic state: unconfirmed state. In DFT 4 of its 6 starts didn't stay whole, and the lowest of those became CH3* + I*, so this minimum may be a high and short-lived one, whose energy is no guide to how strongly the face binds it.", "rev-vdW-DF2": -1.24, "r²SCAN+rVV10": -1.28, "optB88-vdW": -1.22, "RPBE": -0.5}, {"member": "W(110)", "rev-vdW-DF2": -1.23, "r²SCAN+rVV10": -1.43, "optB88-vdW": -1.2, "RPBE": -0.53}, {"member": "ZrSi₂(021)", "rev-vdW-DF2": -0.74, "r²SCAN+rVV10": -0.74, "optB88-vdW": -0.75, "RPBE": -0.11}, {"member": "hexagonal MoSi₂(10-11)", "rev-vdW-DF2": -0.51, "r²SCAN+rVV10": -0.52, "optB88-vdW": -0.55, "RPBE": 0.07}, {"member": "tetragonal MoSi₂(110)", "rev-vdW-DF2": -1.04, "r²SCAN+rVV10": -1.07, "optB88-vdW": -1.05, "RPBE": -0.36}, {"member": "tetragonal MoSi₂(112)", "rev-vdW-DF2": -0.53, "r²SCAN+rVV10": -0.58, "optB88-vdW": -0.56, "RPBE": -0.02}, {"member": "tetragonal WSi₂(112)", "rev-vdW-DF2": -0.53, "r²SCAN+rVV10": -0.6, "optB88-vdW": -0.57, "RPBE": -0.01}, {"member": "β-Mo₂N(001)", "rev-vdW-DF2": -1.15, "r²SCAN+rVV10": -1.22, "optB88-vdW": -1.15, "RPBE": -0.37}, {"member": "γ-TiAl(110)", "rev-vdW-DF2": -0.42, "r²SCAN+rVV10": -0.44, "optB88-vdW": -0.46, "RPBE": -0.01}, {"member": "δ-Ni₂Si(100)", "rev-vdW-DF2": -1.15, "r²SCAN+rVV10": -1.31, "optB88-vdW": -1.11, "RPBE": -0.43}, {"member": "ε-TaN(10-11)", "rev-vdW-DF2": -1.5, "r²SCAN+rVV10": -1.64, "optB88-vdW": -1.54, "RPBE": -0.77}, {"member": "η₂-CuAl(001)", "rev-vdW-DF2": -0.6, "r²SCAN+rVV10": -0.62, "optB88-vdW": -0.65, "RPBE": -0.09}, {"member": "θ-CuAl₂(001)", "rev-vdW-DF2": -0.53, "r²SCAN+rVV10": -0.53, "optB88-vdW": -0.55, "RPBE": -0.09}, {"member": "θ-CuAl₂(101)", "rev-vdW-DF2": -0.44, "r²SCAN+rVV10": -0.43, "optB88-vdW": -0.47, "RPBE": 0.04}], "agreement": {"margin": 0.05, "all methods but RPBE": {"on_each_member's_sign": {"agree": 56, "disagree": 0}, "on_each_pair's_order": {"agree": 1257, "disagree": 22, "too_close_to_tell": 261}}, "all methods": {"on_each_member's_sign": {"agree": 35, "disagree": 8, "too_close_to_tell": 13}, "on_each_pair's_order": {"agree": 1085, "disagree": 120, "too_close_to_tell": 335}}, "r²SCAN+rVV10 against rev-vdW-DF2": {"on_each_member's_sign": {"agree": 56, "disagree": 0}, "on_each_pair's_order": {"agree": 1291, "disagree": 9, "too_close_to_tell": 240}, "mean_difference": -0.0795, "mean_absolute_difference_as_percent_of_the_mean_size": 10.0, "mean_absolute_difference_in_changes_between_members_as_percent_of_their_mean_size": 23.9}, "optB88-vdW against rev-vdW-DF2": {"on_each_member's_sign": {"agree": 56, "disagree": 0}, "on_each_pair's_order": {"agree": 1327, "disagree": 0, "too_close_to_tell": 213}, "mean_difference": -0.0127, "mean_absolute_difference_as_percent_of_the_mean_size": 3.2, "mean_absolute_difference_in_changes_between_members_as_percent_of_their_mean_size": 9.6}, "RPBE against rev-vdW-DF2": {"on_each_member's_sign": {"agree": 35, "disagree": 8, "too_close_to_tell": 13}, "on_each_pair's_order": {"agree": 1163, "disagree": 57, "too_close_to_tell": 320}, "mean_difference": 0.629, "mean_absolute_difference_as_percent_of_the_mean_size": 77.9, "mean_absolute_difference_in_changes_between_members_as_percent_of_their_mean_size": 39.6}}}]}